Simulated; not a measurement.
{"title": "Cd dissolved in ZrC", "series": ["Cd in conducting carbides, between the sites", "Cd in conducting carbides, on a metal's site", "Cd in conducting carbides, on a non-metal's site", "Guests in ZrC, between the sites", "Guests in ZrC, on the C site", "Guests in ZrC, on the Zr site"], "method": "Plane-wave PAW DFT in our DFT code, in a neutral periodic cell of the ideal crystal, of fixed size, at 0 K, with no zero-point energy or spin–orbit coupling. The learned potentials PET-MAD-S 1.6 and PET-OMat-S 1.0 proposed starting structures, and give none of the values. r²SCAN relaxed them with quicker settings: a 2×2×2 k-mesh, a smearing of 0.2 eV, coarser grids, larger cores for a host's late metals, and plane waves that fade out around 390 eV. r²SCAN's energies are single points at those structures, on a 5×5×5 mesh (interpolated from a coarser one) with that cutoff at 390 eV and a search for lower electronic and magnetic states, and are extrapolated from a smearing of 0.1 eV to none. PBEsol, RPBE and optB86b-vdW gave single points on the coarse mesh, with spin only where r²SCAN has moments and with those structures stretched to each one's own lattice, and take r²SCAN's correction for the mesh.", "definitions": "A solution energy is that of putting one guest atom in the crystal, and is positive where that costs energy. The guest comes from hexagonal close-packed Cd. A removed host atom goes to a reservoir at either of two limits. Each is where the host meets that pure element (hexagonal close-packed Zr; diamond) or, if that comes first, where the other element's vacancies cost nothing. Each method has its own limits, which are named as in r²SCAN. These are outer bounds, which ignore antisites, the host's other compounds and any that the guest would form. A relaxation volume is by how much the defect would swell a free crystal, from the cell's pressure. The strain energy is roughly what that swelling would take off the solution energy, and hasn't been taken off. A route's highest saddle includes the making of any vacancy, and so is its activation energy in equilibrium, along its easiest direction. Routes and sites that aren't listed aren't compared, and may be lower.", "known_errors": "These solution energies haven't been checked against measurements. Interstitials' barriers in compounds haven't been checked against measurements. In compounds, activation energies were on average 51% off the measured ones, and 9 of 10 were too high. That misses our mark for the values. In tests, a final mesh 1.6 times as dense moved 9 solution energies by 0.03 eV on average (0.9% of their size, and 0.06 eV at most). Cells of twice the size moved 15 solution energies by 0.05 eV on average (1.4% of their size, and 0.19 eV at most). VASP in our DFT code's place moved 9 solution energies by 0.01 eV on average (0.3% of their size, and 0.03 eV at most).", "doubts": ["Some of these results are doubtful; see the notes after them."], "host": {"name": "ZrC", "structure": "rock salt", "space_group": "Fm-3m (225)", "r²SCAN lattice constants, Å": [4.712, 4.712, 4.712], "r²SCAN bulk modulus, GPa": 230, "supercell": "128 sites, at least 13.33 Å from their images", "formation energy, eV per atom": {"r²SCAN": -1.06, "PBEsol": -0.93, "RPBE": -0.92, "optB86b-vdW": -0.99}, "r²SCAN mean Bader charges, e": {"Zr": 2.0, "C": -2.0}, "r²SCAN chemical potentials, in eV from the pure elements'": {"Zr-rich (where C vacancies cost nothing)": {"Zr": -0.98, "C": -1.14}, "C-rich": {"Zr": -2.13, "C": 0.0}}}, "sites": {"on the Zr site": {"solution energy, eV": {"against pure Zr": {"r²SCAN": 6.99, "PBEsol": 7.01, "RPBE": 6.78, "optB86b-vdW": 6.93}, "Zr-rich (where C vacancies cost nothing)": {"r²SCAN": 6.01, "PBEsol": 6.11, "RPBE": 5.81, "optB86b-vdW": 6.14}, "C-rich": {"r²SCAN": 4.86, "PBEsol": 5.14, "RPBE": 4.94, "optB86b-vdW": 4.95}}, "agreement": "r²SCAN, PBEsol, RPBE and optB86b-vdW put its value against pure Zr from 6.78 to 7.01 eV, a spread of 3% of r²SCAN's value.", "in r²SCAN": {"guest's nearest atoms' distances, Å": {"C": [2.47, 2.47, 2.47, 2.47, 2.47, 2.47]}, "guest's Bader charge, e": 0.83, "guest's Bader volume, Å³": 14.3, "guest's moment, μB": 0.0, "relaxation volume, Å³": 2.8, "those distances in the perfect crystal, Å": {"C": [2.36, 2.36, 2.36, 2.36, 2.36, 2.36]}, "guest's distance from the site, Å": 0.0, "largest move of a host atom, Å": 0.11, "strain energy of the fixed cell, eV": 0.0, "atoms around the guest (x y z from it, Å)": "C 0.00 0.00 2.47; C 0.00 -2.47 0.00; C -2.47 0.00 0.00; C 0.00 0.00 -2.47; C 0.00 2.47 0.00; C 2.47 0.00 0.00; Zr 0.00 -2.35 -2.35; Zr -2.35 -2.35 0.00; Zr 2.35 0.00 2.35; Zr 0.00 2.35 2.35; Zr -2.35 0.00 -2.35; Zr 2.35 2.35 0.00; Zr -2.35 0.00 2.35; Zr 0.00 -2.35 2.35; Zr 2.35 -2.35 0.00; Zr 0.00 2.35 -2.35; Zr 2.35 0.00 -2.35; Zr -2.35 2.35 0.00"}}, "on the C site": {"solution energy, eV": {"against pure C": {"r²SCAN": 5.18, "PBEsol": 4.89, "RPBE": 5.03, "optB86b-vdW": 5.01}, "Zr-rich (where C vacancies cost nothing)": {"r²SCAN": 4.04, "PBEsol": 3.92, "RPBE": 4.16, "optB86b-vdW": 3.82}, "C-rich": {"r²SCAN": 5.18, "PBEsol": 4.89, "RPBE": 5.03, "optB86b-vdW": 5.01}}, "agreement": "r²SCAN, PBEsol, RPBE and optB86b-vdW put its value against pure C from 4.89 to 5.18 eV, a spread of 6% of r²SCAN's value.", "in r²SCAN": {"guest's nearest atoms' distances, Å": {"Zr": [2.62, 2.63, 2.63, 2.63, 2.63, 2.63], "C": [3.33, 3.33, 3.33, 3.33, 3.33, 3.33, 3.33, 3.33, 3.34, 3.34, 3.34, 3.34]}, "guest's Bader charge, e": -0.52, "guest's Bader volume, Å³": 19.1, "guest's moment, μB": 0.0, "relaxation volume, Å³": 17.5, "those distances in the perfect crystal, Å": {"Zr": [2.36, 2.36, 2.36, 2.36, 2.36, 2.36]}, "guest's distance from the site, Å": 0.0, "largest move of a host atom, Å": 0.27, "strain energy of the fixed cell, eV": 0.13, "atoms around the guest (x y z from it, Å)": "Zr -2.62 0.00 0.00; Zr 0.00 2.63 0.00; Zr 0.00 0.00 -2.63; Zr 0.00 0.00 2.63; Zr 0.00 -2.63 0.00; Zr 2.63 0.00 0.00; C -2.35 0.00 -2.35; C -2.35 -2.36 0.00; C 0.00 2.35 2.36; C 0.00 -2.36 -2.35; C 2.36 2.35 0.00; C 2.36 0.00 2.36; C -2.36 2.36 0.00; C -2.36 0.00 2.36; C 0.00 2.36 -2.36; C 0.00 -2.36 2.36; C 2.36 0.00 -2.36; C 2.36 -2.36 0.00"}}, "added, as an interstitial": {"solution energy, eV": {"r²SCAN": 7.94, "PBEsol": 7.57, "RPBE": 7.74, "optB86b-vdW": 7.82}, "agreement": "r²SCAN, PBEsol, RPBE and optB86b-vdW put it from 7.57 to 7.94 eV, a spread of 5% of r²SCAN's value.", "in r²SCAN": {"form": "The guest is on a site of C, 0.14 Å from its centre. Empty or shared site: C (3.2 Å from the guest). An atom of C (2.5 Å from the guest) lies off the sites, 1.27 Å from an atom of C. An atom of C (3.6 Å from the guest) lies off the sites, 1.27 Å from an atom of C.", "guest's nearest atoms' distances, Å": {"C": [2.51, 3.27], "Zr": [2.61, 2.63, 2.63, 2.64, 2.68, 2.7]}, "guest's Bader charge, e": -0.41, "guest's Bader volume, Å³": 18.6, "guest's moment, μB": 0.0, "relaxation volume, Å³": 28.3, "atoms around the guest (x y z from it, Å)": "C -1.99 0.00 -1.53; Zr 0.18 0.00 -2.61; Zr 0.11 2.63 0.11; Zr 0.11 -2.63 0.11; Zr -2.60 0.00 0.44; Zr 2.68 0.00 0.10; Zr 0.10 0.00 2.70; C 0.10 -2.35 -2.27; C 0.10 2.35 -2.27; C -2.26 2.37 0.14; C -2.26 -2.37 0.14; C 2.46 0.00 -2.29; C 2.46 2.36 0.09; C 0.11 2.36 2.46; C 2.46 -2.36 0.09; C 0.11 -2.37 2.46; C -2.24 0.00 2.60; C 2.46 0.00 2.44", "strain energy of the fixed cell, eV": 0.34}}}, "compared": {"Zr-rich (where C vacancies cost nothing)": {"lowest of these sites": {"r²SCAN": "C site", "PBEsol": "C site", "RPBE": "C site", "optB86b-vdW": "C site"}, "each route's highest saddle over the guest on its lowest site, or in a pair with a vacancy where that lies lower, eV": {"as an interstitial": {"r²SCAN": 6.87, "PBEsol": 7.1, "RPBE": 6.76, "optB86b-vdW": 7.18}, "by Zr vacancies": {"r²SCAN": 10.78, "PBEsol": 10.39, "RPBE": 9.3, "optB86b-vdW": 11.11}, "by C vacancies": {"r²SCAN": 3.39, "PBEsol": 3.27, "RPBE": 3.14, "optB86b-vdW": 3.36}}, "such a pair's depth under the lowest site, with its vacancy paid for and with no clusters, eV": {"on C sites": {"r²SCAN": 0.13, "PBEsol": 0.12, "RPBE": 0.13, "optB86b-vdW": 0.12}}, "lowest of these routes": {"r²SCAN": "by C vacancies", "PBEsol": "by C vacancies", "RPBE": "by C vacancies", "optB86b-vdW": "by C vacancies"}}, "C-rich": {"lowest of these sites": {"r²SCAN": "Zr site", "PBEsol": "C site", "RPBE": "Zr site", "optB86b-vdW": "Zr site"}, "each route's highest saddle over the guest on its lowest site, eV": {"as an interstitial": {"r²SCAN": 5.92, "PBEsol": 6.01, "RPBE": 5.85, "optB86b-vdW": 5.93}, "by Zr vacancies": {"r²SCAN": 7.54, "PBEsol": 7.37, "RPBE": 6.64, "optB86b-vdW": 7.48}, "by C vacancies": {"r²SCAN": 4.73, "PBEsol": 4.11, "RPBE": 3.99, "optB86b-vdW": 4.48}}, "lowest of these routes": {"r²SCAN": "by C vacancies", "PBEsol": "by C vacancies", "RPBE": "by C vacancies", "optB86b-vdW": "by C vacancies"}}}, "notes_on_the_results": {"doubts": ["The route by Zr vacancies has doubts, which its own record lists.", "The route by C vacancies has doubts, which its own record lists."]}, "run_times": ["r²SCAN relaxation of the perfect supercell, in our DFT code (128 atoms): 56 s on 16 vCPUs (AMD EPYC).", "r²SCAN single points at the full cutoff, on the fine mesh with a search for lower electronic states, and on the coarse mesh, in our DFT code (128 atoms): 667 s on 16 vCPUs (AMD EPYC).", "single points in PBEsol, RPBE, optB86b-vdW, in our DFT code (128 atoms): 83 s on 8 vCPUs (AMD EPYC).", "relaxations of a reference crystal or molecule in each functional, in our DFT code, 8 runs (2 to 8 atoms): 4 to 20 s each on 8 vCPUs (AMD EPYC, AMD EPYC 9755, Intel Xeon 6975P-C).", "a search for single sites' forms with the learned potential PET-OMat-S 1.0, which only proposes structures, 2 runs (128 atoms): 49 to 60 s each on 4 vCPUs (Intel Xeon).", "r²SCAN relaxations of one site, in our DFT code, 2 runs (128 atoms): 72 to 82 s each on 8 vCPUs (AMD EPYC 9755).", "r²SCAN single points at the full cutoff, on the fine mesh with a search for lower electronic states, and on the coarse mesh, in our DFT code, 6 runs (128 to 129 atoms): 25 to 37 s each on one H100.", "single points in PBEsol, RPBE, optB86b-vdW, in our DFT code, 3 runs (128 to 129 atoms): 11 to 21 s each on one H100.", "a search for forms and paths with the learned potential PET-OMat-S 1.0, which only proposes structures, 2 runs (129 atoms): 962 to 1,690 s each on 8 vCPUs (AMD EPYC).", "a stretch of the search for the lowest path, which is many r²SCAN relaxations and elastic bands, in our DFT code (129 atoms): 75 s on one H100."]}